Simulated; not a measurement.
{"formula": "ThO2", "space_group": "Fm-3m", "property": "infrared spectrum", "method": {"name": "r²SCAN, from the harmonic vibrations at Γ and the Born charges", "program": "dft", "known_error": "In our tests of r²SCAN on 200 measured infrared and Raman lines of 41 crystals, half of the frequencies were within 1.6% and nine in ten within 7%, soft ones worst, but no intensity was compared with a measurement."}, "notes": ["By symmetry, the optical modes are T2g, seen in Raman spectra alone; and T1u, seen in infrared spectra alone.", "The lines are at their harmonic, transverse frequencies. Stability away from Γ wasn't calculated. Intensities are areas, averaged over directions and for a mole of the formula as it's written. A relative one has the largest as 100, and is null where symmetry forbids the line. Only the main shares of the kinetic energy are given.", "The values leave out spin–orbit coupling.", "The remaining notes are on the crystal's structure and ground state.", "The gap in r²SCAN is typically 20 to 30% too narrow, by our tests."], "values": {"infrared_active_lines": 1, "strongest_line_cm-1": 270, "its_intensity_km_per_mol": 3048, "total_intensity_km_per_mol": 3048, "highest_polar_longitudinal_frequency_cm-1": 576, "lines": [{"frequency_cm-1": 270, "symmetry": "T1u", "relative_intensity": 100, "raman_active": false, "kinetic_energy": "O 88%"}, {"frequency_cm-1": 450, "symmetry": "T2g", "relative_intensity": null, "raman_active": true, "kinetic_energy": "O 100%"}]}, "measured": ["The measured highest Raman-active phonon that isn't an LO mode is 466 cm⁻¹, by Raman spectroscopy, on a single crystal (Pek et al., arXiv:2412.12329, 2024).", "A measured frequency includes anharmonicity, which a harmonic one leaves out, and a mode that the measurement doesn't see can lie higher.", "Measured: zone-centre LO phonon 568 cm⁻¹ (fluorite)."], "structure": {"cell": {"a": 5.602}, "sites": [["Th", "4a", 0, 0, 0], ["O", "8c", 0.25, 0.25, 0.25]], "relaxed_in": "r²SCAN", "starting_structure": "a measured one from the Crystallography Open Database"}, "ground_state": {"method": "r²SCAN", "program": "dft", "energy_above_hull_meV_per_atom": 0, "magnetic_order": "none"}, "notes_on_the_results": {"notes": ["The Born charges, as means over directions and each element's atoms, are 5.41 for Th and −2.71 for O. A flat surface's strongest phonon polariton, at which the permittivity is −1, lies at 533 cm⁻¹."]}, "run_times": {"this_property": ["r²SCAN DFPT Γ-point phonons, permittivity and Born charges with their ground state (3 atoms, 6×6×6 k-mesh, further k-points of its own for the field's response): 11 s on 4 vCPUs (AMD EPYC)."]}}